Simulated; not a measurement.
{"about": "The threshold displacement energy is the least kinetic energy that one atom of a crystal has to be given for a defect to be left behind. It decides which ions and electrons damage the crystal in plasma etching, ion implantation and electron microscopy, and it depends strongly on the direction of the kick.", "case": "O, bonded to 4 Hf, in HfO2 (monoclinic baddeleyite structure), kicked in one direction (about 3° off [0 0 1], 50° from pointing at a bonded neighbour)", "series": ["Displacing O, bonded to 4 Hf, in HfO2 (monoclinic baddeleyite structure), as the kick's direction (indexed in axes of about 5.1, 5.2 and 5.3 Å, with β = 99°) changes", "Displacing an atom X, bonded to 4 A, in crystals AX2 of the monoclinic baddeleyite structure, with the kick's direction fixed (about 3° off [0 0 1], 50° from pointing at a bonded neighbour), as the crystal changes"], "method": "Born–Oppenheimer molecular dynamics in r²SCAN, in VASP (plane waves to 400 eV, the PAW files Hf_pv, O_GW_new, the Γ point alone, no spin, and Gaussian smearing of 0.1 eV), in a cell of 192 atoms at the lattice constants of r²SCAN. One atom of the relaxed crystal is given the kick, and our own velocity Verlet integrator moves the atoms on VASP's forces. Friction on the half of the atoms that lie farthest from the kick stands in for the rest of the crystal. A trajectory ends once every atom is back on a site of its own element, though not necessarily its first one, or once the damage has stopped changing. What is left is then relaxed, and counts as damage if an atom is still out of place and the cell lies over 0.5 eV above the perfect one. The kick is raised in strides of 20%, or more while no atom gets far, and the first stride that leaves damage is halved. Where an atom first went over 1.8 bonds and came back, at under two thirds of the threshold, the kicks 9.5% on either side are tried too.", "limits": "The nuclei are classical and start at rest, with no thermal or zero-point motion, which would blur the threshold. The electrons stay in their lowest state without spin, so excited states and doping play no part. The cell as a whole is neutral, though a vacancy and an interstitial in it can take opposite charges. Damage counts as lasting if it's still there at the end, however small the barrier to its healing, so much of it may not survive at room temperature. A stronger kick doesn't always leave more damage, and a narrow window of damage can be missed between the kicks that were tried, or below them.", "tests_of_the_method": "The cell's size, the friction and the rules for ending a trajectory were tested without DFT, on 180 thresholds in eight classical models of Si, diamond, SiC, GaN, CdTe, quartz and MgO, against longer runs in cells of about 4,000 atoms with no friction, and with the damage relaxed in both. Of the thresholds for any damage, 60% were the same and 86% within 20%, but 8% differed by over a factor of 1.5, and those for a vacancy and an interstitial did about as well. In the same models a search in steps of 9.5% found a lower window of damage in a tenth of the cases, a median 30% lower. The PAW files' errors at short range are from two free atoms' energy in r²SCAN, in VASP at 400 eV, less that with all electrons, in PySCF. Of 24 relaxed vacancy–interstitial pairs that were drawn at random (in Al2O3, AlN, GaAs, Ge, MgO, Si3N4, SiC, SiGe, SiO2), and run for 0.5 ps at about 250 K, 24 lasted. ", "lab_check": "In oxides this method missed its check against measurements. It sets r²SCAN's least threshold for a vacancy and an interstitial, over 10 to 16 directions, against one study's least threshold for each atom, as measured by irradiation with electrons: Al in Al2O3, 16.4 against 18 eV (−9%, Radiation Effects 74, 181 (1983)); O in Al2O3, 21.6 against 76 eV (−72%, Radiation Effects 74, 181 (1983)); O in MgO, 19.7 against 49 eV (−60%, J. Chem. Phys. 90, 807 (1989)). Other measurements for O in Al2O3 run from 40 to 90 eV. The median error is 60%, against a pass mark of 25%. Of the 3 pairs whose measured values differ by a factor of 1.5 or more, 3 are in the right order, against a mark of 80%, and the error in their log ratios is 81% of those ratios' size, against a mark of 50%. That is 3 of the 6 atoms that were planned, and the rest were left out for their cost and their little use in chips. Our damage may be among any element and has to last only a picosecond or less, whereas a measurement is put down to one element, and sees only defects that last far longer. The cause of the miss isn't known. These lowest pairs were each run for 0.5 ps at about 280 K and at 890 K. That of O in Al2O3 healed in one of its two runs, but the next lowest, at 23.7 eV, lasted, as did the other two.", "crystal_in_r²SCAN": {"name": "HfO2 (monoclinic baddeleyite structure)", "axes_in_which_directions_are_indexed_Å": {"a": [5.091, 0.0, -0.01], "b": [0.0, 5.159, 0.0], "c": [-0.857, 0.0, 5.198]}, "volume_per_atom_Å³": 11.37, "masses_Da": {"Hf": 178.49, "O": 16.0}, "shortest_distance_between_the_supercell's_images_Å": 13.4, "the_struck_atom's_bonds_Å": {"Hf": [2.13, 2.15, 2.23, 2.24]}, "the_struck_atom's_Bader_charge": -1.35, "mean_Bader_charges": {"Hf": 2.63, "O": -1.32}}, "direction": {"name": "about 3° off [0 0 1], 50° from pointing at a bonded neighbour", "unit_vector": [-0.115, -0.021, 0.993], "atoms_near_its_line": [{"element": "Hf", "ahead_Å": 1.12, "aside_Å": 1.84}, {"element": "Hf", "ahead_Å": 1.35, "aside_Å": 1.64}, {"element": "O", "ahead_Å": 2.63, "aside_Å": 0.18}, {"element": "Hf", "ahead_Å": 3.8, "aside_Å": 1.84}, {"element": "Hf", "ahead_Å": 3.92, "aside_Å": 1.76}]}, "threshold_displacement_energy_in_r²SCAN": {"for_any_lasting_damage": {"eV": 19.7, "between_eV": [18.8, 20.6]}, "for_a_vacancy_and_an_interstitial": {"eV": 19.7, "between_eV": [18.8, 20.6]}, "about": "Each is the middle of the two kicks that it lies between. The second needs an empty site: one that is left over when as many sites as possible are each given an atom of their own, within 0.8 of their shortest bond, or 0.65 for an atom of another element that has a nearer site. The second is usually sought up to three times the first, or 153 eV. The first also counts switched bonds and swapped atoms, if they cost over 0.5 eV. Either counts damage among any of the crystal's elements, and not only the struck one."}, "kicks_tried_in_r²SCAN": [{"kick_eV": 11.9, "outcome": "no damage: the crystal healed", "farthest_move_of_the_struck_atom_Å": 1.32, "most_kinetic_energy_of_another_atom_eV": 3.3, "fs": 60, "steps": 29, "drift_in_energy_as_percent_of_the_kick": 0.9}, {"kick_eV": 17.2, "outcome": "no damage: the crystal healed", "farthest_move_of_the_struck_atom_Å": 1.98, "most_kinetic_energy_of_another_atom_eV": 4.7, "fs": 107, "steps": 52, "drift_in_energy_as_percent_of_the_kick": 1.2}, {"kick_eV": 18.8, "outcome": "no damage: the crystal healed", "farthest_move_of_the_struck_atom_Å": 2.34, "most_kinetic_energy_of_another_atom_eV": 4.7, "fs": 138, "steps": 67, "drift_in_energy_as_percent_of_the_kick": 1.0}, {"kick_eV": 20.6, "outcome": "damage (empty sites: 1 O; atoms between sites or sharing one: 1 O)", "farthest_move_of_the_struck_atom_Å": 2.74, "most_kinetic_energy_of_another_atom_eV": 4.9, "stored_energy_eV": 5.34, "fs": 1008, "steps": 293, "drift_in_energy_as_percent_of_the_kick": 6.7}], "course_of_the_weakest_damaging_kick_in_r²SCAN": {"kick_eV": 20.6, "columns": ["fs", "the struck atom's distance from its site, Å", "its kinetic energy, eV", "the cell's potential energy, eV"], "rows": [[2.88, 0.45, 19.06, 1.55], [3.62, 0.56, 18.16, 2.44], [5.98, 0.89, 14.2, 6.24], [8.74, 1.22, 9.33, 10.32], [12.18, 1.53, 6.03, 11.64], [19.37, 2.02, 3.23, 11.67], [27.36, 2.39, 1.44, 13.77], [41.97, 2.53, 0.18, 14.03], [62.26, 2.37, 0.42, 15.13], [95.95, 2.37, 0.33, 16.27], [140.44, 2.4, 0.43, 13.96], [209.15, 2.22, 0.05, 14.5], [314.03, 2.46, 0.02, 13.7], [467.78, 2.65, 0.1, 12.19], [704.02, 2.34, 0.06, 8.8]], "highest_potential_energy": {"eV": 16.3, "as_percent_of_the_kick": 79, "fs": 99.7, "the_struck_atom's_distance_from_its_site_Å": 2.36}, "most_kinetic_energy_of_another_atom": {"element": "O", "eV": 4.93, "fs": 17.9}, "closest_approaches_Å": {"Hf–Hf": 2.87, "Hf–O": 1.7, "O–O": 1.31}, "error_of_the_PAW_files_for_two_free_atoms_that_close_as_percent_of_the_kick": {"Hf–O": 0.0, "O–O": 0.2}}, "what_it_leaves_in_r²SCAN": {"kick_eV": 20.6, "the_struck_atom_ends": "on another site of its own element, 2.5 Å from its start", "empty_sites": [{"element": "O", "from_the_struck_atom's_site_Å": 0.0}], "atoms_out_of_place": 1, "those_atoms": [{"atom": "another O (number 11)", "moved_Å": 1.88, "nearest_site": "O", "from_that_site_Å": 1.56, "from_the_nearest_empty_site_or_its_periodic_image_Å": 4.39, "neighbours_Å": [["Hf", 2.0], ["Hf", 2.13], ["Hf", 2.16]]}], "atoms_that_took_a_like_atom's_site": 2, "stored_energy_eV": 5.34, "stored_as_percent_of_the_kick": 26}, "energies_by_method": {"about": "Single points in VASP, without spin, on the r²SCAN structures from the kick of 20.6 eV, each less the perfect cell's energy in the same method. They show how far the methods agree on the energies behind the threshold, and aren't thresholds themselves.", "potential_energy_of_its_highest_frame": {"r²SCAN": {"eV": 16.3}, "PBEsol": {"eV": 15.36, "percent_over_r²SCAN": -5.8}, "RPBE": {"eV": 15.81, "percent_over_r²SCAN": -3.0}, "HSE06": {"eV": 16.27, "percent_over_r²SCAN": -0.2}, "with_other_settings": {"r²SCAN on four k-points": {"eV": 16.31, "percent_over_r²SCAN": 0.0}}, "the_methods_agree_on_its_sign": true}, "energy_stored_in_the_relaxed_damage": {"r²SCAN": {"eV": 5.34}, "PBEsol": {"eV": 5.17, "percent_over_r²SCAN": -3.1}, "RPBE": {"eV": 5.24, "percent_over_r²SCAN": -1.9}, "HSE06": {"eV": 5.53, "percent_over_r²SCAN": 3.6}, "with_other_settings": {"r²SCAN on four k-points": {"eV": 5.34, "percent_over_r²SCAN": 0.0}}, "the_methods_agree_on_its_sign": true}, "spin": "In r²SCAN, a start from parallel moments on the atoms around the damage finds no lower state with spin."}, "projectiles_from_r²SCAN's_threshold_for_any_damage": {"about": "The least energy with which each could hand a free atom of this element 19.7 eV, in one head-on collision. These aren't a real ion's thresholds: it loses energy on its way in and pushes on several atoms at once, but in a compound can hand on more by way of another element's atom.", "ions_eV": {"H": 88.3, "He": 30.8, "B": 20.5, "F": 19.8, "Ar": 24.1, "As": 34.0, "Xe": 50.9}, "electron_keV": 128.0}, "doubts": ["Some of these results are doubtful; see the notes after them."], "structures": {"about": "Lengths are in Å, positions are Cartesian, and atoms are counted from 0.", "primitive_cell": {"symbols": ["Hf", "Hf", "Hf", "Hf", "O", "O", "O", "O", "O", "O", "O", "O"], "cell": [[5.0915, 0.0, -0.0104], [0.0, 5.1587, 0.0], [-0.8572, 0.0, 5.1976]], "positions": [[0.4599, 0.216, 4.1151], [3.7744, 4.9427, 1.0721], [3.3457, 2.7954, 3.6709], [0.8885, 2.3634, 1.5163], [0.2476, 3.8289, 0.1092], [3.9866, 1.3299, 5.078], [4.4152, 1.2495, 2.4792], [-0.181, 3.9092, 2.708], [2.0543, 0.856, 0.8077], [2.1799, 4.3027, 4.3795], [2.6085, 3.4354, 1.7807], [1.6257, 1.7234, 3.4065]]}, "struck_atom_of_the_primitive_cell": 4, "supercell_in_primitive_vectors": [[2, 0, 2], [1, -1, -2], [2, 2, 0]], "struck_atom_of_the_supercell": {"number": 4, "starts_at": [0.249, 3.829, 0.11]}, "supercell_after_the_kick_of_20.6_eV": {"symbols": ["Hf", "Hf", "Hf", "Hf", "O", "O", "O", "O", "O", "O", "O", "O", "Hf", "Hf", "Hf", "Hf", "O", "O", "O", "O", "O", "O", "O", "O", "Hf", "Hf", "Hf", "Hf", "O", "O", "O", "O", "O", "O", "O", "O", "Hf", "Hf", "Hf", "Hf", "O", "O", "O", "O", "O", "O", "O", "O", "Hf", "Hf", "Hf", "Hf", "O", "O", "O", "O", "O", "O", "O", "O", "Hf", "Hf", "Hf", "Hf", "O", "O", "O", "O", "O", "O", "O", "O", "Hf", "Hf", "Hf", "Hf", "O", "O", "O", "O", "O", "O", "O", "O", "Hf", "Hf", "Hf", "Hf", "O", "O", "O", "O", "O", "O", "O", "O", "Hf", "Hf", "Hf", "Hf", "O", "O", "O", "O", "O", "O", "O", "O", "Hf", "Hf", "Hf", "Hf", "O", "O", "O", "O", "O", "O", "O", "O", "Hf", "Hf", "Hf", "Hf", "O", "O", "O", "O", "O", "O", "O", "O", "Hf", "Hf", "Hf", "Hf", "O", "O", "O", "O", "O", "O", "O", "O", "Hf", "Hf", "Hf", "Hf", "O", "O", "O", "O", "O", "O", "O", "O", "Hf", "Hf", "Hf", "Hf", "O", "O", "O", "O", "O", "O", "O", "O", "Hf", "Hf", "Hf", "Hf", "O", "O", "O", "O", "O", "O", "O", "O", "Hf", "Hf", "Hf", "Hf", "O", "O", "O", "O", "O", "O", "O", "O"], "cell": [[8.4685, 0.0, 10.3744], [6.806, -5.1587, -10.4056], [10.183, 10.3175, -0.0208]], "positions": [[0.58, 0.18, 4.05], [3.77, 4.91, 1.11], [3.35, 2.84, 3.76], [1.1, 2.1, 1.69], [-0.14, 3.92, 2.53], [3.97, 1.31, 5.1], [4.39, 1.3, 2.5], [1.48, 2.04, 3.8], [2.39, 1.4, 0.29], [2.28, 4.47, 4.37], [2.6, 3.46, 1.89], [1.72, 0.27, 2.22], [6.4, 0.2, -1.09], [9.73, 4.95, -4.13], [9.28, 2.8, -1.54], [6.82, 2.36, -3.68], [6.19, 3.83, -5.09], [9.97, 1.33, -0.16], [10.39, 1.25, -2.71], [5.73, 3.88, -2.47], [7.97, 0.83, -4.37], [8.13, 4.33, -0.86], [8.57, 3.42, -3.45], [7.58, 1.73, -1.79], [5.53, 0.21, 4.09], [8.85, 4.96, 1.06], [8.41, 2.8, 3.65], [5.97, 2.34, 1.5], [5.31, 3.84, 0.12], [9.09, 1.33, 5.03], [9.51, 1.25, 2.44], [4.93, 3.93, 2.72], [7.19, 0.87, 0.8], [7.28, 4.33, 4.36], [7.7, 3.44, 1.76], [6.71, 1.73, 3.4], [4.67, 0.21, 9.32], [8.0, 4.96, 6.27], [7.5, 2.7, 8.73], [5.07, 2.34, 6.67], [4.49, 3.84, 5.32], [8.33, 1.56, 10.29], [8.64, 1.26, 7.62], [4.09, 3.91, 7.91], [6.29, 0.86, 5.99], [6.65, 4.26, 9.67], [6.81, 3.44, 6.92], [5.81, 1.71, 8.55], [5.55, 5.39, 4.11], [8.86, 10.09, 1.09], [8.42, 7.95, 3.67], [5.96, 7.52, 1.51], [5.34, 9.0, 0.11], [9.07, 6.49, 5.06], [9.48, 6.38, 2.47], [4.9, 9.07, 2.7], [7.13, 6.02, 0.8], [7.25, 9.44, 4.39], [7.66, 8.63, 1.76], [6.7, 6.88, 3.38], [11.5, 0.21, -1.11], [14.84, 4.97, -4.16], [14.4, 2.79, -1.56], [11.94, 2.38, -3.69], [11.3, 3.84, -5.09], [15.05, 1.22, -0.14], [15.49, 1.28, -2.76], [10.87, 3.91, -2.5], [13.12, 0.88, -4.41], [13.2, 4.27, -0.85], [13.66, 3.45, -3.42], [12.71, 1.66, -1.81], [10.67, 0.2, 4.05], [13.94, 4.93, 1.05], [13.52, 2.8, 3.66], [11.04, 2.4, 1.5], [10.4, 3.84, 0.09], [14.19, 1.33, 5.04], [14.59, 1.27, 2.47], [10.0, 3.89, 2.7], [12.2, 0.85, 0.79], [12.33, 4.27, 4.37], [12.79, 3.41, 1.75], [11.83, 1.69, 3.33], [9.8, 0.3, 9.23], [13.09, 4.94, 6.26], [12.62, 2.73, 8.87], [10.25, 2.34, 6.61], [9.55, 3.86, 5.31], [13.39, 1.33, 10.25], [13.74, 1.24, 7.64], [9.11, 3.9, 8.03], [11.46, 0.92, 5.85], [11.42, 4.21, 9.61], [11.89, 3.5, 6.98], [11.06, 1.55, 8.29], [11.5, 5.38, -1.1], [14.83, 10.09, -4.18], [14.38, 8.0, -1.52], [11.94, 7.54, -3.69], [11.3, 8.99, -5.12], [15.0, 6.47, -0.15], [15.45, 6.43, -2.74], [10.86, 9.09, -2.53], [13.12, 6.05, -4.41], [13.13, 9.44, -0.77], [13.62, 8.66, -3.4], [12.67, 6.88, -1.8], [10.63, 5.38, 4.09], [13.69, 10.19, 1.12], [13.55, 7.9, 3.64], [11.08, 7.53, 1.49], [10.45, 9.08, 0.1], [14.17, 6.47, 5.06], [14.61, 6.37, 2.46], [9.94, 8.99, 2.69], [12.18, 5.93, 0.81], [12.38, 9.35, 4.43], [12.91, 8.37, 1.68], [11.79, 6.87, 3.38], [9.87, 5.47, 9.23], [13.1, 10.06, 6.27], [12.7, 7.97, 8.87], [10.23, 7.56, 6.65], [9.59, 8.99, 5.27], [13.28, 6.49, 10.26], [13.74, 6.4, 7.66], [9.17, 9.08, 7.88], [11.39, 6.04, 5.97], [11.5, 9.46, 9.56], [11.96, 8.56, 6.99], [10.99, 6.9, 8.57], [15.76, 0.2, 4.06], [19.01, 4.95, 1.05], [18.62, 2.8, 3.65], [16.16, 2.36, 1.49], [15.51, 3.78, 0.07], [19.28, 1.36, 5.07], [19.66, 1.26, 2.46], [15.09, 3.9, 2.68], [17.29, 0.8, 0.78], [17.48, 4.34, 4.33], [17.88, 3.41, 1.73], [16.88, 1.76, 3.39], [16.59, 5.4, -1.12], [19.9, 10.14, -4.14], [19.48, 7.95, -1.56], [17.05, 7.49, -3.76], [16.41, 8.99, -5.18], [20.11, 6.49, -0.14], [20.53, 6.39, -2.74], [15.97, 9.06, -2.55], [18.16, 5.9, -4.36], [18.35, 9.47, -0.87], [18.79, 8.55, -3.5], [17.76, 6.89, -1.82], [15.74, 5.37, 4.08], [19.05, 10.09, 1.03], [18.61, 7.95, 3.63], [16.11, 7.56, 1.47], [15.5, 9.0, 0.06], [19.26, 6.5, 5.05], [19.68, 6.41, 2.45], [15.07, 9.09, 2.7], [17.3, 6.02, 0.79], [17.46, 9.48, 4.32], [17.87, 8.59, 1.72], [16.87, 6.91, 3.39], [14.86, 5.37, 9.28], [18.19, 10.08, 6.2], [17.77, 7.98, 8.83], [15.32, 7.51, 6.68], [14.71, 8.98, 5.3], [18.4, 6.54, 10.24], [18.83, 6.42, 7.65], [14.26, 9.06, 7.9], [16.46, 5.99, 5.99], [16.62, 9.51, 9.53], [17.04, 8.58, 6.92], [16.04, 6.91, 8.59], [20.83, 5.38, 4.08], [24.03, 10.17, 1.12], [23.76, 7.91, 3.6], [21.25, 7.52, 1.49], [20.66, 8.99, 0.06], [24.36, 6.48, 5.03], [24.74, 6.38, 2.45], [20.17, 9.05, 2.65], [22.45, 6.06, 0.74], [22.55, 9.41, 4.33], [22.92, 8.63, 1.77], [22.01, 6.86, 3.35]]}}, "notes_on_the_results": {"doubts": ["At 20.6 eV the total energy drifted by +1.4 eV, or 7% of the kick."]}, "run_times": ["r²SCAN relaxation of the crystal's own cell in VASP (12 atoms): 1,256 s on 16 vCPUs (AMD EPYC).", "r²SCAN relaxation in VASP (192 atoms): 913 s on 32 vCPUs (AMD EPYC).", "a leg of a r²SCAN trajectory in VASP, 9 runs (192 atoms): 3,112 to 7,559 s each on 32 vCPUs (AMD EPYC, Intel Xeon).", "r²SCAN relaxation after a trajectory, in VASP (192 atoms): 1,972 s on 32 vCPUs (Intel Xeon).", "single points in VASP (r²SCAN, PBEsol, RPBE), 3 runs (192 atoms): 311 to 456 s each on 32 vCPUs (AMD EPYC, Intel Xeon).", "single point in VASP (r²SCAN), 4 runs (192 atoms): 271 to 1,182 s each on 32 vCPUs (AMD EPYC).", "single points in VASP (r²SCAN, HSE06), 3 runs (192 atoms): 2,398 to 2,974 s each on 32 vCPUs (AMD EPYC).", "r²SCAN single point in VASP, with Bader's charges by critic2 (192 atoms): 284 s on 32 vCPUs (AMD EPYC)."]}